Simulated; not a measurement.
{"formula": "InVTe2O8", "space_group": "P2_1/c", "property": "one free layer's structure and bands, and the energy to peel it off the crystal", "method": {"name": "r²SCAN+rVV10, with HSE06 for the gap that is marked so", "program": "dft", "known_error": "In our tests its exfoliation energies lay within the wide scatter of measurements for three crystals and 35% under the one measurement for a fourth, the gaps of 11 monolayers were on average a fifth narrower than tunnelling spectra give on a substrate (which itself narrows them), and the ionisation energies of three dichalcogenides were within 0.15 eV of the usual values on a substrate, so that with the narrow gaps their affinities came out 0.4 to 0.6 eV too large, while wide-gap BN's ionisation energy was 1.5 eV too small. Those tests were all without HSE06."}, "notes": ["X lies along the layer's a, and Y along its b.", "The layer's other figures leave out spin–orbit coupling.", "The shortest contact between the crystal's layers is Te–O.", "The layer was relaxed with about 14 Å of vacuum between its images, keeping its symmetry, and wasn't tested for distortions or unstable vibrations. Its cell is converged to about 0.3% by its stress, with any steps made between relaxations in fixed cells.", "The space group and the ground state are the bulk crystal's, as are the sizes of the errors in the later notes, though their warnings about the method hold for the layer too.", "The remaining notes are on the crystal's structure and ground state.", "In our tests on thirteen oxides of pentavalent V, the gap in r²SCAN was from 13% narrower than the measured one to 30% wider, and more often wider."], "caution": "Some of these results are doubtful; see the notes after them.", "structure": {"free_layer": {"layer_group_in_its_standard_setting": "p2_1/b11", "cell": {"a": 5.084, "b": 18.037, "gamma": 90.0}, "columns": ["element", "x", "y", "height_Å"], "atoms": [["In", 0.699, 0.1692, -0.164], ["In", 0.801, 0.6693, -0.164], ["In", 0.199, 0.3308, 0.164], ["In", 0.301, 0.8307, 0.164], ["V", 0.673, 0.3806, -2.023], ["V", 0.827, 0.8806, -2.023], ["V", 0.173, 0.1194, 2.023], ["V", 0.327, 0.6194, 2.023], ["Te", 0.2127, 0.2195, -2.534], ["Te", 0.2873, 0.7195, -2.534], ["Te", 0.1503, 0.0371, -1.432], ["Te", 0.3497, 0.5371, -1.432], ["Te", 0.6503, 0.4629, 1.432], ["Te", 0.8497, 0.9629, 1.432], ["Te", 0.7127, 0.2805, 2.534], ["Te", 0.7873, 0.7805, 2.534], ["O", 0.6519, 0.8448, -3.18], ["O", 0.8481, 0.3448, -3.18], ["O", 0.051, 0.1183, -2.575], ["O", 0.449, 0.6183, -2.575], ["O", 0.5586, 0.4715, -2.507], ["O", 0.9414, 0.9715, -2.507], ["O", 0.528, 0.1763, -2.033], ["O", 0.972, 0.6763, -2.033], ["O", 0.1055, 0.8228, -1.767], ["O", 0.3945, 0.3229, -1.767], ["O", 0.0414, 0.2327, -0.851], ["O", 0.4586, 0.7327, -0.851], ["O", 0.6413, 0.8884, -0.591], ["O", 0.8587, 0.3884, -0.591], ["O", 0.6306, 0.5599, -0.254], ["O", 0.8694, 0.0599, -0.254], ["O", 0.1306, 0.9401, 0.254], ["O", 0.3694, 0.4401, 0.254], ["O", 0.1413, 0.6116, 0.591], ["O", 0.3587, 0.1116, 0.591], ["O", 0.5414, 0.2673, 0.851], ["O", 0.9586, 0.7673, 0.851], ["O", 0.6055, 0.6772, 1.767], ["O", 0.8945, 0.1771, 1.767], ["O", 0.028, 0.3237, 2.033], ["O", 0.472, 0.8237, 2.033], ["O", 0.0586, 0.0285, 2.507], ["O", 0.4414, 0.5285, 2.507], ["O", 0.551, 0.3817, 2.575], ["O", 0.949, 0.8817, 2.575], ["O", 0.1519, 0.6552, 3.18], ["O", 0.3481, 0.1552, 3.18]], "relaxed_in": "r²SCAN+rVV10"}, "bulk_crystal": {"cell": {"a": 7.831, "b": 5.122, "c": 17.894, "beta": 112.01}, "sites": [["In", "4e", 0.0231, 0.2216, 0.1748], ["V", "4e", 0.2879, 0.2029, 0.4265], ["Te", "4e", 0.2049, 0.6505, 0.0669], ["Te", "4e", 0.3525, 0.7359, 0.2796], ["O", "4e", 0.0323, 0.1096, 0.5678], ["O", "4e", 0.0985, 0.1075, 0.904], ["O", "4e", 0.1173, 0.5639, 0.2516], ["O", "4e", 0.2426, 0.5687, 0.8597], ["O", "4e", 0.274, 0.0302, 0.2143], ["O", "4e", 0.3443, 0.0845, 0.5284], ["O", "4e", 0.3592, 0.5587, 0.176], ["O", "4e", 0.4524, 0.1257, 0.9169]], "relaxed_in": "r²SCAN+rVV10", "starting_structure": "a measured one from the Crystallography Open Database"}}, "values": {"exfoliation_energy_meV_per_Å2": 34.4, "exfoliation_energy_meV_per_atom": 66, "layer_band_gap_eV": 3.63, "layer_gap_is_direct": null, "layer_least_direct_gap_eV": 3.63, "layer_least_direct_gap_at": "a point 0.7 of the way from Γ to Y", "layer_band_gap_hse06_eV": 4.68, "layer_band_gap_with_spin_orbit_eV": 3.62, "layer_ionisation_energy_eV": 7.56, "layer_electron_affinity_eV": 3.94, "layer_magnetic_order": "none", "layer_thickness_between_outermost_nuclei_Å": 6.36, "layer_strain_when_freed_percent": {"least": -0.7, "greatest": 0.8}, "layer_spacing_in_the_crystal_Å": 7.26, "shortest_contact_between_layers_Å": 2.67}, "ground_state": {"method": "r²SCAN+rVV10", "program": "dft", "energy_above_hull_meV_per_atom": 0, "magnetic_order": "none"}, "notes_on_the_results": {"notes": ["The layer's gap comes out indirect, with its valence top at a point 0.9 of the way from Γ to Y and its conduction bottom at Γ, but by under 0.1 eV, too little for the method to settle.", "In HSE06, by the DFT code, at the same positions and without spin–orbit coupling, the layer's gap is 4.68 eV, direct or nearly so. The crystal's gap in HSE06 is 4.09 eV.", "In the DFT code's r²SCAN+rVV10, the layer's gap is 3.62 eV with spin–orbit coupling and 3.63 eV without."]}, "run_times": {"this_property": ["r²SCAN+rVV10 single point, 12 runs (48 atoms): from 14 s (40 k-points) to 27 s (10 k-points, cell with vacuum) on 16 vCPUs (AMD EPYC), summing to 4.0 min.", "r²SCAN+rVV10 relaxation in a fixed cell, 4 runs (48 atoms, 10 k-points, cell with vacuum): from 40 s (7 steps) to 66 s (9 steps) on 16 vCPUs (AMD EPYC), summing to 3.6 min.", "r²SCAN+rVV10 single point with band energies, 8 runs (48 atoms, cell with vacuum): from 23 s (6 k-points, bands at 6 k-points) to 82 s (10 k-points, bands at 40 k-points) on 16 vCPUs, summing to 7.0 min.", "HSE06 single point with band energies (48 atoms, 4 k-points, bands at 5 k-points, cell with vacuum): 83 s on 32 vCPUs (AMD EPYC).", "HSE06 single point with band energies (48 atoms, 8 k-points, bands at 3 k-points): 57 s on 16 vCPUs (AMD EPYC).", "r²SCAN+rVV10+SOC single point with band energies (48 atoms, 4 k-points, bands at 15 k-points, cell with vacuum): 97 s on 16 vCPUs (AMD EPYC).", "Together these used 5.3 vCPU-hours."]}}